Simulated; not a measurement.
{"formula": "PdAu4Sn", "space_group": "C2/m", "property": "electric field gradients and quadrupole couplings", "method": {"name": "r²SCAN", "program": "our DFT code", "known_error": "These runs use's own PAW data, which differ from the ground state's."}, "notes": ["The gradients are for atoms at rest. Vzz is the tensor's principal value of largest size. A coupling is the size of eQVzz/h, for the isotope's tabulated quadrupole moment Q (Stone, IAEA, INDC(NDS)-0833, 2021). A site's number counts its element's sites in the structure's order.", "Spin–orbit coupling is left out, which can move the gradients at and beside Au and Sn. In our tests it moved some heavy elements' by next to nothing, and Bi's in Bi₂Se₃ by over half."], "caution": "Some of these results are doubtful; see the notes after them.", "values": {"sites": {"Pd": {"Vzz_1e21_V_per_m2": 5.69, "asymmetry": 0.23, "isotope": "105Pd", "quadrupole_coupling_size_MHz": 90.8, "highest_NQR_line_MHz": 27.0}, "Au1": {"Vzz_1e21_V_per_m2": -8.85, "asymmetry": 0.39, "Vzz_axis": "at 31° to its shortest bond (to Au)", "isotope": "197Au", "quadrupole_coupling_size_MHz": 117, "highest_NQR_line_MHz": 60.0}, "Au2": {"Vzz_1e21_V_per_m2": 9.28, "asymmetry": 0.78, "Vzz_axis": "along a", "isotope": "197Au", "quadrupole_coupling_size_MHz": 123, "highest_NQR_line_MHz": 67.3}, "Sn": {"Vzz_1e21_V_per_m2": -11.5, "asymmetry": 0.41}}}, "structure": {"cell": {"a": 9.561, "b": 4.24, "c": 5.645, "beta": 110.64}, "sites": [["Pd", "2a", 0, 0, 0], ["Au", "4i", 0.3333, 0, 0.1627], ["Au", "4i", 0.3339, 0, 0.6707], ["Sn", "2c", 0, 0, 0.5]], "relaxed_in": "r²SCAN", "starting_structure": "a calculated one from the Alexandria database"}, "ground_state": {"method": "r²SCAN", "program": "our DFT code", "energy_above_hull_meV_per_atom": 70, "magnetic_order": "none"}, "notes_on_the_results": {"notes": ["By Löwdin's projections in our DFT code, Au1's d orbitals hold 9.74 electrons, and dxy + dx²−y² − (dxz + dyz)/2 − dz² is −0.02, with z along the axis of Vzz; Au2's d orbitals hold 9.73 electrons, and dxy + dx²−y² − (dxz + dyz)/2 − dz² is +0.02, with z along the axis of Vzz. These counts move charge from anions to cations, so they compare only between sites with like neighbours, and to about 0.03 electron. A positive imbalance makes Vzz more positive, but uneven p orbitals, which aren't counted, often outweigh it.", "The gradient at Pd is what is left of large parts that cancel. In our repeats of gradients over 0.3 × 10²¹ V/m² that passed our other checks, our DFT code's and VASP's sizes differed by over a quarter at 3 of 36 sites of Pd.", "The gradient at Au1 and Au2 is less sure than the known error says. Those of linear gold(I) were 11 to 38% too small, and those of square-planar gold(III) up to 1.9 mm/s off, most of all where the measured one is near zero.", "At Pd and Sn, a coarser mesh of k-points may change the gradient by up to a quarter, or by 0.04 × 10²¹ V/m² where it is small."]}, "run_times": {"this_property": ["Our DFT code, r²SCAN single point with electric field gradients (6 atoms, 3,840 k-points): 62 s on 16 vCPUs (Intel Xeon).", "Our DFT code, r²SCAN single point with electric field gradients on a coarser k-mesh as a check (6 atoms, 1,755 k-points): 37 s on 4 vCPUs (Intel Xeon).", "Our DFT code, r²SCAN single point (6 atoms, 864 k-points): 32 s on 4 vCPUs (AMD EPYC).", "Together these used 21 vCPU-minutes."]}}